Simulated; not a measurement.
{"fragment": "SiF2CH3", "formula": "SiCH3F2", "face": "Ru(0001)", "about": "Part of a network of reactions for the thermal atomic layer deposition of Ru on itself. The slab was cut from the crystal at rev-vdW-DF2's lattice (a = 2.711, c = 4.276 Å), and is 6.4 Å thick, with its lowest 50% of atoms held. In rev-vdW-DF2's tests of this slab with Cl, CO and an adatom, a finer k-mesh than the energies' moved an energy of adsorption by up to 0.01 eV (0.5%), a wider cell (where the site was the same) by 0.01 eV (0.6%), and more held layers by 0.07 eV (3.3%), where the percentages are of those energies' mean size.", "method": "Plane-wave PAW DFT. rev-vdW-DF2 made the structures and vibrations, from starts that learned potentials proposed, and r²SCAN+rVV10, optB88-vdW and RPBE are single points on those structures. optB88-vdW is close kin to rev-vdW-DF2, so their agreement shows little, and RPBE has no dispersion, so it binds large fragments too weakly. A star marks what is adsorbed. Each fragment is alone in its cell on a clean face, where a film that grows is crowded and rough. Energies are electronic, with no zero-point energy unless they say so. The slab is Ru64, with its lowest 32 atoms held, in a cell of 1.02 nm² by 25 Å, with a dipole correction. Its k-mesh is 2×2 shifted for structures and 3×3 shifted for energies, which are extrapolated from a Gaussian smearing of 0.2 eV. Each energy had a search for lower electronic states. rev-vdW-DF2's also tested for a magnet, and the other methods have spin only where it found one. Free molecules and solids were relaxed in rev-vdW-DF2 too, in cells and meshes of their own, and each method has one cutoff for them and the slab. Atoms count as bonded within 1.22 times the sum of their covalent radii plus 0.1 Å, and hollows of different stacking aren't told apart. Wavenumbers are with the slab held still, so by the reduced mass the stretch of a bond to one of its atoms is too low, by up to about half where that atom is much the lighter.", "search": "The learned potential PET-MAD relaxed 112 starts, which were made by docking it at random sites. It then tried 64 changes to the lowest. Another learned potential relaxed 144 more starts. DFT relaxed 4 of the proposed structures.", "known_errors": ["Against 9 binding energies of H, O and small molecules on Ru, Rh and Ir, derived from measurements, the mean absolute error was 0.33 eV (29% of the mean size) in rev-vdW-DF2, 0.49 (43%) in r²SCAN+rVV10, 0.33 (29%) in optB88-vdW and 0.29 (25%) in RPBE. In rev-vdW-DF2, all of them were too strong. RPBE's error is mostly that of NH₃ and two alkanes, which it binds too weakly or not at all. In rev-vdW-DF2, 7 differences between them of over 0.2 eV (0.61 on average) were 25% off, and 100% had the right sign. So rev-vdW-DF2 missed our pass mark (0.2 eV and 25%, with differences under 50% off and 85% right in sign). Trends between faces are barely tested. No measured case had a halogen, a precursor or a large ligand, or was on Mo or a compound.", "A random 75 early fragments were searched again, about three times as hard and from another seed. In rev-vdW-DF2 that found a state over 0.1 eV lower (3% of a mean formation energy) in 6 of them, by at most 0.8 eV. The larger ones among them had had about 50 to 65 starts on PET-MAD, where later ones have 112."], "formation_energy_eV": {"reaction": "CH4(g) + SiH4(g) + 2 HF(g) → SiF2CH3* + 3.5 H2(g)", "rev-vdW-DF2": -3.52, "r²SCAN+rVV10": -3.92, "optB88-vdW": -3.63, "RPBE": -2.41, "range": "1.51 eV, 45% of their mean size (0.40 eV without RPBE)", "signs": "agree"}, "in_rev-vdW-DF2": {"bonded": "Si to 3 Ru", "bonds_to_the_slab_Å": {"Si5–Ru(s)": [2.37, 2.99, 2.99]}, "own_bonds_Å": {"C1–H2": 1.1, "C1–H3": 1.1, "C1–H4": 1.1, "C1–Si5": 1.86, "Si5–F6": 1.67, "Si5–F7": 1.67}, "bader_charge_e": -0.06, "bader_charges_e": {"C1": -0.72, "H2": 0.03, "H3": 0.03, "H4": 0.03, "Si5": 2.28, "F6": -0.85, "F7": -0.85}, "work_function_eV": {"clean": 5.3, "with_it": 5.06}, "d_band_centre_of_the_bonded_atoms_when_clean_eV": -1.46, "largest_move_of_a_slab_atom_Å": 0.04, "wavenumbers_cm-1": "48 64 77 121 142 159 179 229 278 365 642 673 725 762 772 1228 1391 1400 2941 3026 3034", "structure_Å": "C1 0.00 0.00 3.76; H2 -0.55 0.32 4.66; H3 0.12 -1.09 3.78; H4 1.00 0.45 3.78; Si5 -0.92 0.53 2.23; F6 -2.48 -0.02 2.45; F7 -1.22 2.15 2.45; Ru(s) -2.87 0.06 0.02; Ru(s) -0.13 0.07 0.04; Ru(s) -1.49 2.45 0.02"}, "run_times": ["a search for a fragment's poses with the learned potential PET-MAD (71 atoms): 355 s on 16 vCPUs (AMD EPYC).", "relaxations with a learned potential, and not DFT (71 atoms): 15 s on one shared H100.", "rev-vdW-DF2 relaxation of a slab, 5 runs (64 to 71 atoms): 29 to 833 s each on 16 vCPUs (AMD EPYC, Intel Xeon).", "rev-vdW-DF2 single point on a slab, with a search for lower electronic states, 3 runs (64 to 71 atoms): 18 to 374 s each on 16 vCPUs (AMD EPYC).", "r²SCAN+rVV10 single point on a slab, with a search for lower electronic states, 2 runs (64 to 71 atoms): 115 to 753 s each on 16 vCPUs (AMD EPYC, Intel Xeon).", "optB88-vdW single point on a slab, with a search for lower electronic states, 2 runs (64 to 71 atoms): 35 to 93 s each on 16 vCPUs (AMD EPYC).", "RPBE single point on a slab, with a search for lower electronic states, 2 runs (64 to 71 atoms): 31 to 71 s each on 16 vCPUs (AMD EPYC).", "rev-vdW-DF2 force constants of an adsorbate by finite differences in the DFT code, 2 runs (71 atoms): 308 to 1,396 s each on 16 vCPUs (AMD EPYC, Intel Xeon)."]}